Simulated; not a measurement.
{"formula": "YCuTe2", "space_group": "P2/m", "property": "electric field gradients and quadrupole couplings", "method": {"name": "r²SCAN+rVV10", "program": "dft", "known_error": "In our tests on 74 crystals, 83 quadrupole couplings of various elements lay typically 10% from the measured ones, and within 25% four times in five, though small ones can be far off."}, "notes": ["The gradients are for atoms at rest. Vzz is the tensor's principal value of largest size. A coupling is the size of eQVzz/h, for the isotope's tabulated quadrupole moment Q (Stone, IAEA, INDC(NDS)-0833, 2021). A site's number counts its element's sites in the structure's order.", "Spin–orbit coupling is left out, which can move the gradients at and beside Te. In our tests it moved some heavy elements' by next to nothing, and Bi's in Bi₂Se₃ by over half.", "The remaining notes are on the crystal's structure and ground state.", "r²SCAN+rVV10 puts Cu's and Ag's filled d levels too high, so such a compound's gap is typically 0.6 to 1.1 eV too narrow, and can close.", "With spin–orbit coupling a gap in r²SCAN+rVV10 is usually too narrow, so it needn't be nearer the real one than the gap without."], "caution": "Some of these results are doubtful; see the notes after them.", "values": {"sites": {"Y1": {"Vzz_1e21_V_per_m2": 0.63, "asymmetry": 0.04}, "Y2": {"Vzz_1e21_V_per_m2": -1.0, "asymmetry": 0.29}, "Cu": {"Vzz_1e21_V_per_m2": 1.22, "asymmetry": 0.03, "Vzz_axis": "at 76° to its shortest bond (to Te)", "isotope": "63Cu", "quadrupole_coupling_size_MHz": 6.47, "highest_NQR_line_MHz": 3.24}, "Te1": {"Vzz_1e21_V_per_m2": -13.5, "asymmetry": 0.61}, "Te2": {"Vzz_1e21_V_per_m2": 13.3, "asymmetry": 0.81}}}, "structure": {"cell": {"a": 6.863, "b": 4.305, "c": 7.446, "beta": 90.74}, "sites": [["Y", "1a", 0, 0, 0], ["Y", "1f", 0, 0.5, 0.5], ["Cu", "2m", 0.3517, 0, 0.34], ["Te", "2m", 0.2622, 0, 0.6752], ["Te", "2n", 0.2665, 0.5, 0.1637]], "relaxed_in": "r²SCAN+rVV10", "starting_structure": "a calculated one from the Materials Project"}, "ground_state": {"method": "r²SCAN+rVV10", "program": "dft", "energy_above_hull_meV_per_atom": 22, "magnetic_order": "none"}, "notes_on_the_results": {"notes": ["By Löwdin's projections, Cu's d orbitals hold 9.82 electrons, and dxy + dx²−y² − (dxz + dyz)/2 − dz² is 0.00, with z along the axis of Vzz. These counts move charge from anions to cations, so they compare only between sites with like neighbours, and to about 0.03 electron. A positive imbalance makes Vzz more positive, but uneven p orbitals, which aren't counted, often outweigh it.", "Where the asymmetry is near 1, Vzz's sign and axis say little."]}, "run_times": {"this_property": ["r²SCAN+rVV10 single point with electric field gradients (8 atoms, 180 k-points): 24 s on 4 vCPUs (AMD EPYC).", "r²SCAN+rVV10 single point (8 atoms, 180 k-points): 27 s on 4 vCPUs (AMD EPYC).", "Together these used 3.4 vCPU-minutes."]}}